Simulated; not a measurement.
{"material": "amorphous C₇₆Si₂₄ at 2.049 g/cm³", "family": "covalent amorphous films", "design": {"base": "C", "second": "Si", "second_percent": 24, "third": null, "third_percent": 0, "fourth": null, "fourth_percent": 0, "packing": 71}, "nominal_atomic_percent": {"C": 76.0, "Si": 24.0}, "method": "One cell of this glass, which learned potentials quenched from the melt and DFT then relaxed. One cell's values scatter about the glass's. Springs hindered gas molecules from forming while it was hot, and where there is Si they also hinder any O from bonding to C or H. The density is an input. So fast a quench leaves far more dangling bonds than a real film has, and the composition may really crystallise or unmix. VASP then calculated the cells in r²SCAN+rVV10 at one k-point, without spin. A cell counts as relaxed if no force is over 0.15 eV/Å. A learned potential proposes how the ions follow a strain or a field, and directions in which it slides are pinned. That can leave one cell's modulus a fifth too high. The moduli are Voigt's averages, an upper bound. Neighbours are counted within 0.4 Å of the sum of their covalent radii but not across four-membered rings, and their means are over the atoms other than hydrogen. The mean bond length averages each kind of bond's median, and leaves out bonds to hydrogen. The formation energy is from the elements' crystals and molecules, whose runs had their own cutoff and k-meshes, with no correction. The electrons' responses are plain r²SCAN's. The spectrum is of independent electrons on a finer mesh, with the empty bands raised by HSE06's shift. The index is at 633 nm, from ε∞ in a finite field, with that spectrum's dispersion. A defect's absorption can pull a cell's index below √ε∞.", "check_against_measurements": {"summary": "Against measurements on deposited films, at their measured densities, this method's mean error, and its root-mean-square error in a change, were: Young's modulus 15% high and 31% (9 cases, and 4 with no value); index 31% high and 76% (10 cases, and 7 with no value); dielectric constant κ 4% low and 23% (13 cases, and 1 with no value). Over amorphous materials of all sorts, they were 1% high and 2% for 50 bond lengths, and 1% high and 13% for 53 coordination numbers. The index did no better than predicting no change. No formation energy or thermal conductivity was compared.", "properties": {"Young's modulus": {"bar": "missed, with an error in a change of 31%, against a bar of 22% and 143% for predicting no change", "least_change_taken_as_resolved": "37%"}, "dielectric constant κ": {"bar": "missed, with an error in a change of 23%, against a bar of 15% and 40% for predicting no change", "least_change_taken_as_resolved": "27%"}, "mean bond length": {"bar": "missed, with an error in a change of 2.7% among films, against a bar of 2% and 22% for predicting no change", "least_change_taken_as_resolved": "4%"}, "mean coordination number": {"bar": "missed, with an error in a change of 13% (15% among films), against a bar of 10% and 69% for predicting no change", "least_change_taken_as_resolved": "17%"}}, "failed": {"refractive index": "an error in a change of 76%, against a bar of 3.5% and 18% for predicting no change"}}, "atoms_in_the_cell": {"C": 76, "Si": 24}, "density_g_per_cm3": 2.049, "youngs_modulus_gpa": 155.621, "mean_coordination": 3.26, "mean_bond_length_angstrom": 1.719, "formation_energy_ev_per_atom": 0.639, "pressure_gpa": -7.27, "bulk_modulus_gpa": 94.277, "shear_modulus_gpa": 63.525, "hse06_gap_between_levels_at_gamma_ev": 0.194, "failures": ["It gave no response to a field. Its gap in r²SCAN is under 0.25 eV, which is too narrow for a finite field."], "structure_from_the_learned_potential": {"cubic_cell_side_angstrom": 10.875, "positions_angstrom": {"C": [[3.283, 5.413, 6.992], [1.287, 1.972, 1.903], [7.607, 9.963, 9.122], [4.836, 9.114, 8.788], [3.115, 0.458, 1.349], [8.064, 7.38, 2.557], [5.938, 6.69, 8.835], [2.676, 0.225, 8.622], [7.862, 9.989, 2.116], [3.452, 10.769, 7.458], [5.117, 10.551, 0.081], [1.649, 1.197, 9.018], [8.192, 8.892, 8.323], [7.967, 6.811, 6.168], [3.868, 7.213, 2.238], [8.992, 0.02, 2.744], [6.561, 0.135, 0.134], [8.121, 4.795, 2.268], [0.524, 8.858, 8.31], [6.581, 0.533, 7.303], [5.88, 8.493, 2.88], [7.58, 10.006, 10.562], [1.46, 8.899, 7.362], [5.242, 7.222, 2.588], [6.302, 4.91, 5.531], [1.039, 1.734, 6.86], [1.68, 1.512, 5.848], [9.965, 3.515, 1.27], [4.452, 0.174, 1.277], [4.556, 1.789, 5.39], [3.038, 8.215, 2.807], [3.272, 5.468, 5.655], [10.065, 10.564, 3.562], [6.522, 1.12, 9.741], [9.015, 4.008, 6.877], [0.795, 1.955, 8.204], [10.843, 3.13, 0.239], [2.486, 1.257, 2.498], [9.263, 4.791, 1.281], [5.691, 3.107, 8.33], [9.845, 3.428, 7.639], [2.467, 0.292, 0.105], [10.758, 2.994, 8.582], [6.763, 0.245, 1.756], [7.007, 5.975, 5.809], [3.328, 5.386, 8.32], [5.996, 6.009, 2.54], [10.684, 3.709, 9.812], [9.596, 6.443, 8.498], [8.7, 1.44, 2.394], [5.402, 10.795, 2.319], [10.817, 5.859, 5.405], [3.002, 10.326, 9.874], [5.358, 7.847, 8.821], [4.514, 9.816, 7.534], [4.416, 9.918, 9.983], [9.623, 5.887, 0.497], [1.614, 1.267, 10.478], [7.282, 8.61, 2.691], [8.249, 9.385, 0.715], [1.007, 2.175, 0.524], [1.751, 0.293, 3.513], [7.377, 1.649, 2.106], [5.356, 4.684, 2.781], [9.785, 2.54, 2.479], [10.088, 5.523, 4.248], [7.399, 6.105, 2.483], [3.559, 9.36, 3.413], [6.968, 0.297, 8.644], [0.369, 0.582, 3.452], [2.593, 10.182, 4.306], [3.475, 2.463, 3.088], [0.179, 1.833, 2.714], [5.896, 2.374, 9.544], [4.993, 9.656, 3.072], [4.197, 2.65, 4.306]], "Si": [[9.519, 5.886, 6.756], [5.061, 4.863, 8.917], [1.444, 8.896, 5.461], [10.576, 5.534, 9.82], [2.792, 5.944, 1.266], [7.611, 3.512, 5.669], [9.87, 7.175, 3.314], [5.383, 3.58, 0.019], [10.043, 9.061, 4.733], [6.729, 3.497, 1.927], [3.221, 0.568, 5.708], [4.723, 4.5, 4.597], [1.717, 6.498, 5.059], [2.194, 6.204, 9.703], [3.869, 3.883, 1.859], [5.97, 10.013, 6.27], [8.032, 8.682, 6.382], [7.806, 7.093, 9.068], [5.898, 2.119, 6.719], [9.056, 4.055, 3.75], [8.908, 7.649, 0.253], [2.16, 8.566, 9.097], [1.442, 7.114, 2.794], [9.861, 8.261, 8.984]]}}, "structure_relaxed_by_dft": {"cubic_cell_side_angstrom": 10.875, "positions_angstrom": {"C": [[3.244, 5.442, 6.953], [1.278, 1.955, 1.896], [7.636, 9.969, 9.112], [4.895, 9.137, 8.764], [3.125, 0.443, 1.326], [8.081, 7.388, 2.639], [5.953, 6.688, 8.819], [2.693, 0.235, 8.612], [7.892, 10.001, 2.139], [3.489, 10.82, 7.467], [5.153, 10.581, 0.043], [1.621, 1.176, 9.006], [8.2, 8.889, 8.297], [7.932, 6.762, 6.263], [3.866, 7.222, 2.189], [9.008, 0.035, 2.781], [6.594, 0.156, 0.122], [8.12, 4.802, 2.331], [0.527, 8.851, 8.268], [6.519, 0.523, 7.325], [5.884, 8.51, 2.83], [7.614, 10.021, 10.563], [1.546, 8.902, 7.397], [5.25, 7.24, 2.539], [6.248, 4.871, 5.581], [1.054, 1.803, 6.83], [1.721, 1.569, 5.831], [9.967, 3.536, 1.341], [4.477, 0.163, 1.252], [4.561, 1.778, 5.373], [3.047, 8.227, 2.761], [3.251, 5.483, 5.607], [10.074, 10.586, 3.62], [6.558, 1.151, 9.742], [8.932, 3.934, 6.888], [0.799, 1.962, 8.18], [10.762, 3.074, 0.262], [2.503, 1.253, 2.473], [9.262, 4.803, 1.343], [5.658, 3.148, 8.341], [9.77, 3.345, 7.664], [2.485, 0.295, 0.086], [10.7, 2.945, 8.584], [6.792, 0.268, 1.76], [6.987, 5.912, 5.878], [3.281, 5.411, 8.285], [5.996, 6.038, 2.551], [10.57, 3.639, 9.842], [9.6, 6.394, 8.495], [8.724, 1.461, 2.43], [5.409, 10.827, 2.3], [10.841, 5.812, 5.421], [3.02, 10.325, 9.86], [5.371, 7.87, 8.806], [4.611, 9.907, 7.519], [4.449, 9.939, 9.947], [9.609, 5.902, 0.529], [1.563, 1.233, 10.455], [7.3, 8.627, 2.704], [8.269, 9.376, 0.719], [0.928, 2.101, 0.519], [1.77, 0.282, 3.51], [7.402, 1.665, 2.115], [5.343, 4.704, 2.771], [9.801, 2.57, 2.562], [10.061, 5.566, 4.284], [7.409, 6.117, 2.555], [3.571, 9.376, 3.387], [6.996, 0.308, 8.646], [0.391, 0.595, 3.496], [2.607, 10.193, 4.306], [3.479, 2.451, 3.067], [0.199, 1.843, 2.762], [5.907, 2.396, 9.556], [4.991, 9.664, 3.032], [4.221, 2.636, 4.266]], "Si": [[9.505, 5.761, 6.768], [5.056, 4.907, 8.888], [1.498, 8.902, 5.495], [10.522, 5.465, 9.841], [2.802, 5.928, 1.235], [7.566, 3.444, 5.687], [9.92, 7.24, 3.302], [5.38, 3.596, 0.015], [10.055, 9.073, 4.794], [6.728, 3.522, 1.925], [3.229, 0.584, 5.71], [4.69, 4.487, 4.581], [1.734, 6.559, 5.019], [2.181, 6.163, 9.698], [3.857, 3.878, 1.845], [6.005, 10.022, 6.181], [8.051, 8.649, 6.371], [7.811, 7.085, 9.007], [5.823, 2.139, 6.754], [9.006, 4.04, 3.833], [8.906, 7.647, 0.209], [2.13, 8.534, 9.147], [1.446, 7.127, 2.73], [9.887, 8.234, 8.941]]}}, "run_times": ["melt and quenches on learned NEPs in LAMMPS, and an anneal on PET-MAD-S 1.6, 6 runs (100 atoms): 2,576 to 4,390 s each on 4 vCPUs (AMD EPYC, Intel Xeon).", "r²SCAN+rVV10 relaxation in VASP, 4 runs (100 atoms): 276 to 792 s each on 16 vCPUs (AMD EPYC, Intel Xeon).", "a step, with no result, 2 runs: 44 to 74 s each on 16 vCPUs (AMD EPYC, Intel Xeon).", "r²SCAN+rVV10 elastic constants in VASP, 4 runs (100 atoms): 769 to 992 s each on 16 vCPUs (AMD EPYC).", "HSE06 levels in VASP, 2 runs (100 atoms): 80 to 118 s each on 16 vCPUs (AMD EPYC).", "r²SCAN optical spectrum in VASP, 2 runs (100 atoms): 346 to 353 s each on 16 vCPUs (Intel Xeon)."]}